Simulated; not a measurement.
{"step": "MoO(N(CH3)2)* → Mo(N(CH3)2)* + O*", "face": "Mo(110)", "about": "Part of a network of reactions for the thermal atomic layer deposition of Mo on itself. The slab was cut from the crystal at rev-vdW-DF2's lattice (a = 3.149 Å), and is 6.7 Å thick, with its lowest 50% of atoms held. In rev-vdW-DF2's tests of this slab with Cl, CO and an adatom, a finer k-mesh than the energies' moved an energy of adsorption by up to 0.03 eV (1.5%), a wider cell (where the site was the same) by 0.02 eV (0.8%), and more held layers by 0.02 eV (0.9%), where the percentages are of those energies' mean size. ", "method": "Plane-wave PAW DFT in our DFT code. rev-vdW-DF2 made the structures and vibrations, from starts that learned potentials proposed, and r²SCAN+rVV10, optB88-vdW and RPBE are single points on those structures. optB88-vdW is close kin to rev-vdW-DF2, so their agreement shows little, and RPBE has no dispersion, so it binds large fragments too weakly. A star marks what is adsorbed. Each fragment is alone in its cell on a clean face, where a film that grows is crowded and rough. Energies are electronic, with no zero-point energy unless they say so. The slab is Mo64, with its lowest 32 atoms held, in a cell of 1.12 nm² by 25 Å, with a dipole correction. Its k-mesh is 2×2 shifted for structures and 3×3 for energies, which are extrapolated from a Gaussian smearing of 0.2 eV. Each energy had a search for lower electronic states. rev-vdW-DF2's also tested for a magnet, and the other methods have spin only where it found one. Wavenumbers are with the slab held still, so by the reduced mass the stretch of a bond to one of its atoms is too low, by up to about half where that atom is much the lighter. Reactants and products are each at their lowest found, and apart, from runs that aren't among those timed here. Atoms count as bonded within 1.22 times the sum of their covalent radii plus 0.1 Å, and hollows of different stacking aren't told apart.", "search": "The learned potential PET-MAD began 18 scans and 40 guesses with the bonds half made, and refined the lowest, which it also tried at 24 other places. Another learned potential climbed from 32 copies of the lowest tops. A second search began from a low pose of MoO(N(CH3)2)* that DFT had relaxed, and DFT also tried pulling that apart. DFT tried 3 of the lowest paths, and a lower one may exist. Moves between sites and conformers are taken to be faster than the step. One calculator jumped between all these structures, which is the likely cause of any warning on its trajectory's energy.", "known_errors": ["Against 15 barriers of small molecules on Ru, Rh, Ir and NiAl, derived from measurements (three are those of functionals that match molecular beams, one of them RPBE), the mean absolute error was 0.41 eV (46% of the mean size) in rev-vdW-DF2, 0.50 (55%) in r²SCAN+rVV10, 0.35 (39%) in optB88-vdW and 0.16 (18%) in RPBE. On average rev-vdW-DF2 put the 7 from the gas 0.56 eV (77%) too low, the 5 splittings on the surface 0.29 eV (31%) too low and the 3 recombinations 0.28 eV (22%) too high. In rev-vdW-DF2, 29 differences between them of over 0.2 eV (0.87 on average) were 58% off, and 86% had the right sign. So rev-vdW-DF2 missed our pass mark (0.2 eV and 25%, with differences under 50% off and 85% right in sign). RPBE met it. Trends between faces are barely tested. No measured case had a halogen, a precursor or a large ligand, or was on Mo or a silicide.", "In all 26 whole reactions that were checked against tabulated enthalpies (of metal halides, carbonyls and RuO₄), all four methods put the way from the gaseous precursor to the film too far uphill, by a mean 1.6 to 1.9 eV a molecule (47% to 57% of the mean size). Their spread doesn't show this error, and how it's shared among the steps is unknown.", "A random 162 steps were searched again on PET-MAD alone, about three times as hard and from another seed. In rev-vdW-DF2 its top was over 0.1 eV lower (about 14% of a typical barrier) in 24, and that much higher in 11. Only 10 of the lower ones were converged saddles that lead to the products, and those were at most 0.5 eV lower.", "As a test of the program alone, VASP made r²SCAN+rVV10 single points on the same structures for 1099 steps of smaller fragments without spin. Its barriers differed from our DFT code's by a mean 0.004 eV (0.6% of their mean size), and by at most 0.03."], "outcome": "On the lowest proposed path DFT found no saddle, and its start relaxed straight to the products. The top is no stationary point: DFT relaxed it with its reacting coordinates held where PET-MAD's path was highest, and with springs on any other bond within the adsorbate that was about to part.", "reaction_energy_eV": {"rev-vdW-DF2": 0.05, "r²SCAN+rVV10": 0.07, "optB88-vdW": 0.03, "RPBE": -0.02, "range": "0.09 eV, of values near zero (0.04 eV without RPBE)", "signs": "too near zero to tell"}, "in_rev-vdW-DF2": {"apart": {"MoO(N(CH3)2)*": "Mo to 4 Mo; N to 1 Mo; O to 3 Mo", "Mo(N(CH3)2)*": "Mo to 4 Mo; N to 1 Mo", "O*": "O to 3 Mo"}, "along_the_path": {"top": {"eV_against_the_top_on_the_structures_mesh": 0.0, "parting_Mo1–O11_Å": 2.7, "bonded": "Mo to 4 Mo; N to 1 Mo; O to 3 Mo"}, "after": {"eV_against_the_top_on_the_structures_mesh": -0.29, "parting_Mo1–O11_Å": 3.74, "bonded": "Mo to 4 Mo; N to 1 Mo; O to 3 Mo"}}, "at_the_top": {"bonds_to_the_slab_Å": {"Mo1–Mo(s)": [2.32, 2.67, 2.71, 3.02], "N6–Mo(s)": [2.2], "O11–Mo(s)": [2.06, 2.06, 2.19]}, "own_bonds_Å": {"Mo1–N6": 2.17, "C2–N6": 1.48, "N6–C7": 1.48}, "bader_charge_e": -1.26, "bader_charges_e": {"Mo1": 0.36, "C2": 0.29, "N6": -1.08, "C7": 0.27, "O11": -1.12}, "work_function_eV": {"clean": 4.84, "with_it": 4.03}, "d_band_centre_of_the_bonded_atoms_when_clean_eV": -0.21, "largest_move_of_a_slab_atom_Å": 0.21, "wavenumbers_cm-1": "59 77 109 153 163 196 216 223 264 278 284 358 412 438 486 873 983 1053 1084 1102 1170 1363 1386 1401 1414 1423 1429 2859 2868 2919 2922 2928 2991", "structure_Å": "Mo1 0.00 0.00 1.86; C2 -0.79 2.82 3.04; H3 -1.57 3.60 3.13; H4 -0.44 2.56 4.06; H5 0.06 3.23 2.48; N6 -1.34 1.63 2.35; C7 -2.41 1.08 3.22; H8 -2.03 0.90 4.25; H9 -3.24 1.81 3.30; H10 -2.81 0.15 2.81; O11 1.35 -2.27 1.33; Mo(s) 1.90 -0.73 0.08; Mo(s) 0.96 1.72 0.06; Mo(s) -1.04 -0.82 -0.04; Mo(s) -1.79 1.80 0.21; Mo(s) 2.79 -3.34 0.08; Mo(s) 0.05 -3.32 0.14"}}, "notes": ["Another path has a saddle in rev-vdW-DF2, at +0.45 eV from this top."], "run_times": ["a search for a fragment's poses with the learned potential PET-MAD (75 atoms): 366 s on 16 vCPUs (AMD EPYC).", "a search for a step's saddles with the learned potential PET-MAD, 2 runs (75 atoms): 551 to 851 s each on 16 vCPUs (AMD EPYC, Intel Xeon).", "rev-vdW-DF2 search for a saddle and its ends in our DFT code, with the learned potential PET-MAD choosing the steps, 3 runs (75 atoms): 1,052 to 1,863 s each on 16 vCPUs (AMD EPYC, Intel Xeon).", "rev-vdW-DF2 relaxation of a slab in our DFT code (64 atoms): 29 s on 16 vCPUs (AMD EPYC).", "rev-vdW-DF2 single point on a slab in our DFT code, with a search for lower electronic states, 3 runs (64 to 75 atoms): 20 to 281 s each on 16 vCPUs (AMD EPYC).", "r²SCAN+rVV10 single point on a slab in our DFT code, with a search for lower electronic states, 2 runs (64 to 75 atoms): 160 to 166 s each on 16 vCPUs (AMD EPYC).", "optB88-vdW single point on a slab in our DFT code, with a search for lower electronic states, 2 runs (64 to 75 atoms): 41 to 68 s each on 16 vCPUs (AMD EPYC).", "RPBE single point on a slab in our DFT code, with a search for lower electronic states, 2 runs (64 to 75 atoms): 39 to 45 s each on 16 vCPUs (AMD EPYC).", "searches for saddles and their ends with a learned potential, and not DFT (75 atoms): 26 s on one shared H100.", "rev-vdW-DF2 force constants of an adsorbate by finite differences in our DFT code, 2 runs (75 atoms): 638 to 668 s each on 16 vCPUs (AMD EPYC, Intel Xeon)."]}